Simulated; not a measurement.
{"formula": "MgZrPd2Ga2", "space_group": "P-3m1", "property": "plasma frequency and Fermi velocity", "method": {"name": "r²SCAN", "program": "The DFT code and BoltzTraP2 26.3.1", "known_error": "In our tests on 28 metals, its plasma frequencies missed the measured ones by 13% in the median and were mostly too high, most of all in the magnets Fe and FeSn, at 1.7 and 2.6 times the measured."}, "notes": ["BoltzTraP2 interpolated the bands from 602 irreducible k-points. The sums over the Fermi surface are at 300 K, without spin–orbit coupling. The plasma frequency is Drude's, unscreened. All electrons are taken to have one mean free path λ, which isn't calculated. Correlations that make electrons heavier are left out."], "structure": {"cell": {"a": 4.38, "c": 6.085}, "sites": [["Mg", "1a", 0, 0, 0], ["Zr", "1b", 0, 0, 0.5], ["Pd", "2d", "1/3", "2/3", 0.243], ["Ga", "2d", "1/3", "2/3", 0.7512]], "relaxed_in": "r²SCAN", "starting_structure": "a calculated one from the Alexandria database"}, "values": {"plasma_frequency_eV": 5.54, "rms_fermi_velocity_1e5_m_per_s": 6.14, "resistivity_times_mean_free_path_1e-16_ohm_m2": 10.3, "lowest_plasma_frequency_eV": 5.25, "highest_plasma_frequency_eV": 6.07, "resistivity_times_mean_free_path_along_best_axis_1e-16_ohm_m2": 8.58, "resistivity_times_mean_free_path_along_worst_axis_1e-16_ohm_m2": 11.4}, "ground_state": {"method": "r²SCAN", "program": "dft", "energy_above_hull_meV_per_atom": 64, "magnetic_order": "none"}, "notes_on_the_results": {"notes": ["The plasma frequency is 5.25 eV in the ab plane and 6.07 along c, with a root mean square of 5.54. On their own k-mesh, these sums have 0.52 states per eV and atom at the Fermi level.", "The resistivity times λ is 11.4 × 10⁻¹⁶ Ω m² in the ab plane and 8.58 along c, with a harmonic mean of 10.3."]}, "run_times": {"this_property": ["r²SCAN single point with band energies, 4 runs (6 atoms, 486 k-points): from 12 s (bands at 98 k-points) to 21 s (bands at 320 k-points) on 4 vCPUs (AMD EPYC), summing to 69 s.", "r²SCAN single point with band energies (6 atoms, 486 k-points, bands at 602 k-points): 9 s on 16 vCPUs (AMD EPYC).", "BoltzTraP2, band interpolation and Boltzmann transport, 3 runs (6 atoms, 6 bands): from 9 s (602 irreducible k-points) to 10 s (231 irreducible k-points) on 4 vCPUs (AMD EPYC), summing to 29 s.", "Together these used 8.9 vCPU-minutes."]}}